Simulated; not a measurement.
{"formula": "Cs2HfAt6", "space_group": "Fm-3m", "property": "effective masses", "method": {"name": "r²SCAN+rVV10 without spin–orbit coupling or phonons, as the bare bands' conductivity masses, averaged over each edge's carriers at 300 K", "program": "The DFT code and BoltzTraP2 26.3.1", "known_error": "Without spin–orbit coupling, masses in compounds of Tl, Pb, Bi, Po or At can be far off, and in our tests on two lead chalcogenides were about four times the measured ones or more."}, "notes": ["The distance to the next band is the least at one k-point, among the states within 0.1 eV of the edge.", "Spin–orbit coupling on its heavy atoms can change the masses markedly.", "Spin–orbit coupling splits a degenerate valence top, and in our tests on nine cubic crystals made the holes' density-of-states mass 1.8 times lighter.", "The remaining notes are on the crystal's structure and ground state.", "Nearly all the compounds of At from which the hull is built are copies of like elements' compounds, so a missing competing phase is likelier than usual.", "Spin–orbit coupling, left out unless a result names it, is strong in At. In our r²SCAN tests it raised four astatides' formation energies by 0.2 eV per At atom, lowered KAtF₄'s by as much, and narrowed the astatides' gaps by up to 0.9 eV.", "The gap in r²SCAN+rVV10 is typically 20 to 30% too narrow, by our tests.", "With spin–orbit coupling a gap in r²SCAN+rVV10 is usually too narrow, so it needn't be nearer the real one than the gap without."], "caution": "Some of these results are doubtful; see the notes after them.", "values": {"electron_mass_mₑ": 1.2, "electron_density_of_states_mass_mₑ": 4.7, "effective_density_of_conduction_states_at_300_K_per_cm3": 2.6e+20, "conduction_bottom_at": "X", "distance_to_the_next_conduction_band_eV": 0.0, "hole_mass_mₑ": 0.93, "hole_density_of_states_mass_mₑ": 3.6, "effective_density_of_valence_states_at_300_K_per_cm3": 1.7e+20, "valence_top_at": "Γ", "distance_to_the_next_valence_band_eV": 0.0}, "structure": {"cell": {"a": 11.868}, "sites": [["Cs", "8c", 0.25, 0.25, 0.25], ["Hf", "4a", 0, 0, 0], ["At", "24e", 0.2479, 0, 0]], "relaxed_in": "r²SCAN+rVV10", "starting_structure": "a guess, made by putting other elements into another crystal's structure, with its cell estimated from like compounds, by learned potentials and a fit to DFT's volumes"}, "ground_state": {"method": "r²SCAN+rVV10", "program": "dft", "energy_above_hull_meV_per_atom": 0, "magnetic_order": "none"}, "notes_on_the_results": {"notes": ["Three bands meet at the valence top, to within 5 meV.", "With spin–orbit coupling the conduction bottom is at Γ, so the electrons' masses may differ from these."]}, "run_times": {"this_property": ["r²SCAN+rVV10 single point with band energies, 2 runs (9 atoms, 3×3×3 k-mesh): 23 s (bands at 1 k-point) and 26 s (bands at 10 k-points) on 4 vCPUs (Intel Xeon).", "r²SCAN+rVV10 single point with band energies, 5 runs (9 atoms, 3×3×3 k-mesh): from 12 s (bands at 61 k-points) to 58 s (bands at 320 k-points) on 16 vCPUs (Intel Xeon), summing to 3.2 min.", "BoltzTraP2, band interpolation and Boltzmann transport (9 atoms, 9 bands, 269 irreducible k-points): 7 s on 4 vCPUs (Intel Xeon).", "Together these used 55 vCPU-minutes."]}}